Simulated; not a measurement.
{"reaction": "[Ru(OH)₄(H₂O)₂] + HF ⇌ [RuF(OH)₃(H₂O)₂] + H₂O", "what": "Exchange of hydroxide, oxide or water for HF, to give Ru(IV) with 1 × fluoride, at a net charge of 0", "ligand": {"name": "fluoride", "as_a_neutral_molecule": "HF", "SMILES_without_its_movable_protons,_and_with_its_donors_numbered": "[F-:1]"}, "about": "An equilibrium in water at 25 °C and infinite dilution, of the sort that decides what wet etches, cleans and polishes dissolve and keep in solution. A complex here has one central atom, and is given in its lowest form found, with whatever number of bound waters that has. Ions and ligands are crossed to fill series, so many of these species would really precipitate, polymerise or react further, or form too slowly to be seen, and none of that is considered.", "series": ["Exchange of hydroxide, oxide or water for HF, to give M(IV) with 1 × fluoride, at a net charge of 0", "Exchange of hydroxide, oxide or water for L, with a charge of 0, to give Ru(IV) with 1 × L, at a net charge of 0", "Exchange of hydroxide, oxide or water for HF, to give Ru(IV) with n × fluoride, at a net charge of 0", "Exchange of hydroxide, oxide or water for HF, to give Ru(IV) with 1 × fluoride, at a net charge of q"], "method": {"solvent": "There are two models of the water, both inside a continuum. The fuller one gives each solute 12 explicit outer waters, beyond any that are bound to its centre. The other has no outer waters. The continuum has no hydrogen bonds, and hydrates small or highly charged ions too weakly, so without outer waters a reaction that neutralises charge is often too favourable by many powers of ten.", "structures": "The learned potential OrbMol-v2, with a cheap continuum and corrections from DFT, searched the number of bound waters, the donors, the protons' places, the shape and the conformation. The lowest forms were then relaxed in B3LYP-D4 by PySCF, in C-PCM water with SMD's radii, with def2-SVP on H to F, def2-TZVP on heavier atoms (less the main groups' f functions), and diffuse functions on N, chalcogens and halogens. They were ranked by their free energy in ωB97M-V, the main method, less 8 kJ/mol for each bound water, which is our estimate of its gain from outer waters. The lowest was given outer waters, as were any close second and any likely form with one or two more bound waters, which may last only among outer ones. The lowest of those was then taken, by that method and the potential's vibrations, or by DFT's own where those were in doubt. It's used in every method. The model with no outer waters uses the form from which that cluster was begun, which needn't be its own lowest. Except under its clusters, a species is described below as it is with no outer waters.", "outer_waters": "The learned potential searched about 250 arrangements of the outer waters on that form, and B3LYP-D4 relaxed the whole of the likeliest cluster in which the solute keeps its protons and ligands. Its vibrations are from one-sided differences of DFT's forces, less the potential's estimate of their anharmonic error. A solute X has the chemical potential of X(H₂O)₁₂, less that of (H₂O)₁₂ at a twelfth of the liquid's concentration. One minimum so stands for the liquid's many arrangements. Bound waters may come off as it relaxes, which leaves more than 12 outer ones, and those further ones are subtracted at water's own chemical potential. The solute's conformation isn't searched again among the waters, so it may keep an inner hydrogen bond that they would really open. A free ligand, or an ion with only water's ligands, usually has the mean of two or three independent searches. Any CCSD(T) value with outer waters is ωB97M-V's, plus what CCSD(T) changes in the reaction without them, in which each proton is for this counted as H₃O⁺ less H₂O. There is none if a species has another form among the waters.", "free_energies": "All methods share the terms for nuclear motion: a rigid rotor with B3LYP-D4's unscaled harmonic vibrations, from differences of its forces, with Grimme's free-rotor entropy for modes under about 100 cm⁻¹. Small imaginary wavenumbers, which waters' nearly free turns often give, count as real. The terms include the spin's multiplicity and the symmetry number, which for a complex and its clusters is that of its donors on the nearest ideal polyhedron, halved if it's chiral and its ligand isn't. A linear complex has the whole molecule's, if that is larger. Other forms, conformers and orbital degeneracy aren't counted. Solutes are at 1 mol/L, and water is the pure liquid.", "energies": "Final energies are single points by PySCF, in the def2-TZVPD basis with density fitting, in SMD's continuum of water at 25 °C, with SMD18's radii for Br and I and at least 2 Å for each metal. Elements past Kr have def2's scalar-relativistic core potentials, and there is no other relativity, no spin–orbit coupling and no counterpoise correction. The second continuum is C-PCM, with 1.2 times the van der Waals radii (1.32 Å for H, and at least 2.4 Å for metals) and no surface tensions. The values in a vacuum are on the same structures. There most ions with two or more negative charges don't bind their last electrons, which only the basis holds in. Open shells are unrestricted. Several fillings of the centre's open shell were tried where its levels lie close.", "water": "With outer waters, a water molecule's chemical potential is the step from (H₂O)₁₂ to (H₂O)₁₃, by the means of about 16 searches of each. Without them, it's that of one molecule in the continuum, at 55.34 mol/L.", "properties": "Charges, spins and Wiberg's bond orders are of ωB97M-V's orbitals in SMD, in intrinsic atomic orbitals that are built on the free atoms' Hartree–Fock orbitals. The frontier levels are that calculation's too, where the lowest empty one is often a diffuse state, and the dipole is about the centre of mass.", "tests": "Of 464 species that were searched again with twice the starts, 13 came out over 14 kJ/mol lower with outer waters, which is 2.5 powers of ten in a constant, and 13 as much higher. The largest fall was 25 kJ/mol. Of 925 searches of outer waters on ions that had several, 1 ended over 25 kJ/mol above their middle one, or the lower of two. Such a stray is left out, but wouldn't be noticed in a complex with a ligand, which nearly always has only one. In 189 reactions with no outer waters, ωB97M-V/def2-QZVPPD was 2.9 kJ/mol from the main method on average (4.2% of their free energies' mean size). In 189 reactions with no outer waters, ωB97M-V by Psi4 was 0.9 kJ/mol from the main method on average (1.3% of their free energies' mean size).", "runs": "The runs below include those on rival forms, whose warnings needn't apply to the forms that are used."}, "results": [{"model": "with 12 outer waters", "equation": "[Ru(OH)₄(H₂O)₂] + HF ⇌ [RuF(OH)₃(H₂O)₂] + H₂O", "known_error": "We found too few measured constants of this sort to check it. As a rough guide, this is the check of our binding constants. Against 553 binding constants that were measured, or follow from measured constants, ωB97M-V's values with 12 outer waters were 2.5 powers of ten off on average (50% of their mean size), with a mean error of +1.8.", "scatter": "Independent searches of one solute's outer waters scatter by about 6 kJ/mol, which here is a standard deviation of about 1.4 in the value.", "log₁₀ K of exchange": {"ωB97M-V": 2.5, "PBE0-D3(BJ)": 1.3, "r²SCAN-D4": 0.7}, "agreement": "The 3 methods agree in sign, and span 1.8, or 72% of ωB97M-V's value. They share the structures and the model of the water, whose errors aren't in that spread."}, {"model": "with no outer waters", "equation": "[Ru(OH)₄(H₂O)₂] + HF ⇌ [RuF(OH)₃(H₂O)₂] + H₂O", "known_error": "We found too few measured constants of this sort to check it. As a rough guide, this is the check of our binding constants. Against 553 binding constants that were measured, or follow from measured constants, ωB97M-V's values with no outer waters were 9.3 powers of ten off on average (185% of their mean size), with a mean error of +9.3.", "log₁₀ K of exchange": {"ωB97M-V": 7.7, "PBE0-D3(BJ)": 7.4, "r²SCAN-D4": 7.9, "LC-ωPBE-D3(BJ)": 8.3}, "agreement": "The 4 methods agree in sign, and span 0.9, or 12% of ωB97M-V's value. They share the structures and the model of the water, whose errors aren't in that spread.", "in_another_continuum": {"ωB97M-V in C-PCM": 7.4}}], "free_energy's_parts_kJ_per_mol": {"ωB97M-V energy in a vacuum": -27.9, "ωB97M-V SMD solvation": -23.4, "B3LYP-D4 nuclear motion, with spin and symmetry": 7.3, "total with no outer waters": -44.0, "ωB97M-V change to the model with outer waters": 29.8, "total with 12 outer waters": -14.2}, "species": [{"species": "[Ru(OH)₄(H₂O)₂]", "spin": "triplet", "spins_tried": ["triplet", "singlet"], "ωB97M-V_⟨S²⟩": 2.009, "coordination_number": 6, "shape": "octahedral", "opposite_each_other": ["H₂O and OH", "H₂O and OH", "OH and OH"], "bonds_to_the_centre": [{"donor": "OH", "B3LYP-D4_lengths_Å": [1.929, 1.934, 1.95, 1.952], "ωB97M-V_bond_orders": [0.72, 0.7, 0.64, 0.62]}, {"donor": "H₂O", "B3LYP-D4_lengths_Å": [2.162, 2.179], "ωB97M-V_bond_orders": [0.24, 0.23]}], "ωB97M-V_charges_e": {"Ru": 1.66, "OH, on average": -0.5, "H₂O, on average": 0.17}, "ωB97M-V_spin_on_the_centre": 1.62, "most_positive_proton": {"on": "O", "ωB97M-V_charge_e": 0.441, "B3LYP-D4_bond_length_Å": 0.972}, "ωB97M-V_levels_eV": {"highest filled": -9.593, "lowest empty": -0.676}, "ωB97M-V_dipole_D": 7.55, "ωB97M-V_SMD_solvation_energy_kJ_per_mol": -168.4, "B3LYP-D4_zero_point_energy_kJ_per_mol": 272.6, "symmetry_number": 2, "searched": {"relaxations by the learned potential": 660, "constitutions ranked by DFT": 35, "forms that DFT began to relax": 18}, "other_forms": [{"form": "[Ru(OH)₄(H₂O)]", "spin": "singlet", "shape": "trigonal bipyramidal", "donors": {"OH": 4, "H₂O": 1}, "free_energy_above_it_with_no_outer_waters_kJ_per_mol": {"ωB97M-V": -3.7, "PBE0-D3(BJ)": -0.7, "r²SCAN-D4": 13.5, "LC-ωPBE-D3(BJ)": 5.0}}, {"form": "[Ru(OH)₄(H₂O)₂]", "spin": "singlet", "shape": "octahedral", "donors": {"OH": 4, "H₂O": 2}, "free_energy_above_it_with_no_outer_waters_kJ_per_mol": {"ωB97M-V": 23.1, "PBE0-D3(BJ)": 33.4, "r²SCAN-D4": 35.5, "LC-ωPBE-D3(BJ)": 38.4}}], "forms_compared_with_outer_waters": {"about": "Each is from its own search, and as DFT left it. Their free energies are by ωB97M-V and the learned potential's vibrations, and are unsure by about 10 kJ/mol. ", "forms": [{"form": "[Ru(OH)₄(H₂O)₂]", "spin": "triplet", "shape": "octahedral", "donors": {"OH": 4, "H₂O": 2}, "free_energy_kJ_per_mol": 0}, {"form": "[Ru(OH)₄(H₂O)]", "spin": "singlet", "shape": "trigonal bipyramidal", "donors": {"OH": 4, "H₂O": 1}, "free_energy_kJ_per_mol": 35}]}, "its_clusters_with_outer_waters": [{"hydrogen_bonds_given_to_the_outer_waters": 7, "hydrogen_bonds_taken_from_them": 6, "ωB97M-V_charge_on_them_e": -0.02, "B3LYP-D4_bonds_to_the_centre_Å": {"OH": [1.943, 1.949, 1.969, 1.976], "H₂O": [2.1, 2.101]}, "ωB97M-V_chemical_potential_less_that_with_no_outer_waters_kJ_per_mol": -36.6}, {"hydrogen_bonds_given_to_the_outer_waters": 7, "hydrogen_bonds_taken_from_them": 7, "ωB97M-V_charge_on_them_e": -0.07, "B3LYP-D4_bonds_to_the_centre_Å": {"OH": [1.931, 1.963, 1.969, 1.979], "H₂O": [2.084, 2.101]}, "ωB97M-V_chemical_potential_less_that_with_no_outer_waters_kJ_per_mol": -42.4}]}, {"species": "HF", "spin": "singlet", "most_positive_proton": {"on": "F", "ωB97M-V_charge_e": 0.511, "B3LYP-D4_bond_length_Å": 0.936}, "ωB97M-V_most_negative_donor's_charge_e": -0.51, "ωB97M-V_levels_eV": {"highest filled": -14.327, "lowest empty": 2.126}, "ωB97M-V_dipole_D": 2.17, "ωB97M-V_SMD_solvation_energy_kJ_per_mol": -17.9, "B3LYP-D4_zero_point_energy_kJ_per_mol": 23.4, "symmetry_number": 1, "searched": {"relaxations by the learned potential": 88, "constitutions ranked by DFT": 1, "forms that DFT began to relax": 1}, "its_clusters_with_outer_waters": [{"hydrogen_bonds_given_to_the_outer_waters": 1, "hydrogen_bonds_taken_from_them": 2, "ωB97M-V_charge_on_them_e": 0.17, "ωB97M-V_chemical_potential_less_that_with_no_outer_waters_kJ_per_mol": -12.1}, {"hydrogen_bonds_given_to_the_outer_waters": 1, "hydrogen_bonds_taken_from_them": 1, "ωB97M-V_charge_on_them_e": 0.16, "ωB97M-V_chemical_potential_less_that_with_no_outer_waters_kJ_per_mol": -9.1}, {"hydrogen_bonds_given_to_the_outer_waters": 1, "hydrogen_bonds_taken_from_them": 2, "ωB97M-V_charge_on_them_e": 0.17, "ωB97M-V_chemical_potential_less_that_with_no_outer_waters_kJ_per_mol": -8.6}]}, {"species": "[RuF(OH)₃(H₂O)₂]", "spin": "triplet", "spins_tried": ["triplet", "singlet"], "ωB97M-V_⟨S²⟩": 2.009, "coordination_number": 6, "shape": "octahedral", "opposite_each_other": ["F and OH", "H₂O and OH", "H₂O and OH"], "bonds_to_the_centre": [{"donor": "F", "B3LYP-D4_lengths_Å": [1.954], "ωB97M-V_bond_orders": [0.46]}, {"donor": "OH", "B3LYP-D4_lengths_Å": [1.916, 1.921, 1.925], "ωB97M-V_bond_orders": [0.71, 0.74, 0.72]}, {"donor": "H₂O", "B3LYP-D4_lengths_Å": [2.143, 2.169], "ωB97M-V_bond_orders": [0.25, 0.24]}], "ωB97M-V_charges_e": {"Ru": 1.7, "F": -0.66, "H₂O, on average": 0.17, "OH, on average": -0.46}, "ωB97M-V_spin_on_the_centre": 1.63, "most_positive_proton": {"on": "O", "ωB97M-V_charge_e": 0.444, "B3LYP-D4_bond_length_Å": 0.973}, "ωB97M-V_levels_eV": {"highest filled": -9.724, "lowest empty": -0.891}, "ωB97M-V_dipole_D": 10.07, "ωB97M-V_SMD_solvation_energy_kJ_per_mol": -178.9, "B3LYP-D4_zero_point_energy_kJ_per_mol": 243.9, "symmetry_number": 1, "searched": {"relaxations by the learned potential": 264, "constitutions ranked by DFT": 11, "forms that DFT began to relax": 15}, "other_forms": [{"form": "[RuF(OH)₃(H₂O)]", "spin": "singlet", "shape": "trigonal bipyramidal", "donors": {"F": 1, "OH": 3, "H₂O": 1}, "free_energy_above_it_with_no_outer_waters_kJ_per_mol": {"ωB97M-V": 2.2, "PBE0-D3(BJ)": 7.0, "r²SCAN-D4": 20.8, "LC-ωPBE-D3(BJ)": 12.6}}, {"form": "[RuF(OH)₃(H₂O)₂]", "spin": "singlet", "shape": "octahedral", "donors": {"F": 1, "OH": 3, "H₂O": 2}, "free_energy_above_it_with_no_outer_waters_kJ_per_mol": {"ωB97M-V": 30.3, "PBE0-D3(BJ)": 42.0, "r²SCAN-D4": 44.2, "LC-ωPBE-D3(BJ)": 47.2}}], "B3LYP-D4_harmonic_wavenumbers_cm⁻¹": "17i 89 128 154 178 195 199 213 230 241 250 279 350 355 363 394 478 511 562 565 593 630 715 749 827 972 1072 1586 1599 3723 3726 3733 3748 3758 3796 3800", "B3LYP-D4_atoms_Å": "Ru 0.000 0.000 0.000; F -0.577 -0.839 -1.667; O 1.759 0.550 -1.144; O -1.564 -0.616 0.939; O 0.872 0.719 1.548; O -0.937 1.633 -0.382; O 0.937 -1.869 0.467; H 0.551 -2.328 1.234; H -2.263 0.055 0.861; H 1.672 1.383 -1.640; H -0.359 2.278 -0.822; H 0.425 1.512 1.889; H 1.896 -1.834 0.628; H 2.552 0.659 -0.591", "its_clusters_with_outer_waters": [{"hydrogen_bonds_given_to_the_outer_waters": 5, "hydrogen_bonds_taken_from_them": 5, "ωB97M-V_charge_on_them_e": 0.08, "B3LYP-D4_bonds_to_the_centre_Å": {"F": [1.968], "OH": [1.917, 1.941, 1.945], "H₂O": [2.101, 2.11]}, "ωB97M-V_chemical_potential_less_that_with_no_outer_waters_kJ_per_mol": -28.6}], "the_first_cluster's_B3LYP-D4_atoms_Å": "Ru 0.000 0.000 0.000; F -0.567 -0.835 -1.689; O 1.883 0.247 -0.920; O -1.725 -0.357 0.824; O 0.717 0.762 1.606; O -0.627 1.739 -0.592; O 0.631 -1.905 0.622; H 0.161 -2.175 1.460; H -2.280 0.440 0.826; H 2.174 1.204 -0.964; H 0.106 2.278 -0.936; H 0.788 0.149 2.377; H 1.614 -1.896 0.790; H 2.561 -0.257 -0.397; O -0.150 1.555 5.284; H 0.402 2.160 5.802; H -0.409 2.068 4.482; O 5.183 -3.134 -0.034; H 5.950 -2.700 -0.440; H 5.557 -3.658 0.693; O 3.685 0.041 3.091; H 3.562 0.957 2.743; H 4.533 0.041 3.558; O 2.456 2.828 -0.850; H 2.726 2.831 0.102; H 3.224 3.154 -1.344; O -0.891 -2.107 2.808; H -0.250 -1.596 3.347; H -1.394 -1.426 2.305; O 1.607 4.359 3.272; H 1.773 4.360 4.227; H 0.750 3.876 3.161; O -0.585 2.777 2.857; H -0.139 2.051 2.351; H -1.336 3.039 2.275; O 3.231 -1.373 0.756; H 3.961 -1.990 0.508; H 3.493 -0.933 1.599; O 2.868 2.356 1.815; H 2.066 1.781 1.701; H 2.547 3.098 2.379; O 0.037 0.710 -3.853; H -0.183 0.153 -3.076; H 0.439 1.503 -3.467; O 1.105 -0.549 4.015; H 2.062 -0.386 3.870; H 0.762 0.210 4.545; O -2.445 3.126 0.846; H -1.800 2.659 0.251; H -2.563 4.006 0.457"}], "run_times": ["a search by a learned potential (OrbMol-v2, with a cheap continuum), with single points by B3LYP-D4 in C-PCM water in PySCF, 4 runs (2 to 18 atoms): 18 to 158 s each on 8 vCPUs (AMD EPYC).", "relaxation of the likeliest forms by B3LYP-D4 in C-PCM water, in PySCF, 6 runs (14 to 15 atoms): 127 to 1,032 s each on 8 vCPUs (AMD EPYC, Intel Xeon).", "a search by a learned potential (OrbMol-v2, with a cheap continuum), with single points and forces by B3LYP-D4 in C-PCM water in PySCF, 5 runs (14 to 15 atoms): 123 to 174 s each on 8 vCPUs (AMD EPYC, Intel Xeon).", "relaxation of the likeliest forms by B3LYP-D4 in C-PCM water, in PySCF, 3 runs (2 to 12 atoms): 16 to 244 s each on 4 vCPUs (AMD EPYC, Intel Xeon).", "vibrations by B3LYP-D4 in C-PCM water, in PySCF, 4 runs (2 to 12 atoms): 5 to 330 s each on 4 vCPUs (AMD EPYC, Intel Xeon).", "def2-TZVPD single points in PySCF, in four functionals in SMD water, and in ωB97M-V also in C-PCM and a vacuum, 19 runs (2 to 15 atoms): 9 to 505 s each on 4 vCPUs (AMD EPYC, Intel Xeon).", "vibrations by B3LYP-D4 in C-PCM water, in PySCF, 5 runs (14 to 15 atoms): 136 to 290 s each on 16 vCPUs (AMD EPYC, Intel Xeon).", "a search of outer waters by a learned potential (OrbMol-v2, with a cheap continuum), 8 runs (38 to 51 atoms): 374 to 1,025 s each on 32 vCPUs (AMD EPYC, Intel Xeon).", "relaxation with outer waters by B3LYP-D4 in C-PCM water, in PySCF, 8 runs (38 to 51 atoms): 313 to 1,958 s each on 16 vCPUs (AMD EPYC, Intel Xeon).", "def2-TZVPD single points in PySCF, in three functionals in SMD water, 5 runs (48 to 51 atoms): 1,107 to 1,523 s each on 16 vCPUs (AMD EPYC, Intel Xeon).", "vibrations with outer waters by B3LYP-D4 in C-PCM water, in PySCF, 12 runs (38 to 51 atoms): 856 to 2,789 s each on 32 vCPUs (AMD EPYC, Intel Xeon).", "def2-TZVPD single points in PySCF, in three functionals in SMD water, 3 runs (38 atoms): 551 to 857 s each on 8 vCPUs (AMD EPYC, Intel Xeon)."]}